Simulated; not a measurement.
{"formula": "BaMg5Ag2", "space_group": "Immm", "property": "plasma frequency and Fermi velocity", "method": {"name": "r²SCAN", "program": "The DFT code and BoltzTraP2 26.3.1", "known_error": "In our tests on 28 metals, its plasma frequencies missed the measured ones by 13% in the median and were mostly too high, most of all in the magnets Fe and FeSn, at 1.7 and 2.6 times the measured."}, "notes": ["BoltzTraP2 interpolated the bands from 1151 irreducible k-points. The sums over the Fermi surface are at 300 K, without spin–orbit coupling. The plasma frequency is Drude's, unscreened. All electrons are taken to have one mean free path λ, which isn't calculated. Correlations that make electrons heavier are left out."], "structure": {"cell": {"a": 4.48, "b": 8.414, "c": 10.876}, "sites": [["Ba", "2a", 0, 0, 0], ["Mg", "2d", 0.5, 0, 0.5], ["Mg", "8l", 0, 0.1846, 0.341], ["Ag", "4j", 0.5, 0, 0.2513]], "relaxed_in": "r²SCAN", "starting_structure": "a calculated one from the Alexandria database"}, "values": {"plasma_frequency_eV": 5.03, "rms_fermi_velocity_1e5_m_per_s": 6.31, "resistivity_times_mean_free_path_1e-16_ohm_m2": 13.7, "lowest_plasma_frequency_eV": 4.51, "highest_plasma_frequency_eV": 5.72, "resistivity_times_mean_free_path_along_best_axis_1e-16_ohm_m2": 10.4, "resistivity_times_mean_free_path_along_worst_axis_1e-16_ohm_m2": 17.5}, "ground_state": {"method": "r²SCAN", "program": "dft", "energy_above_hull_meV_per_atom": 25, "magnetic_order": "none"}, "notes_on_the_results": {"notes": ["The plasma frequency is 5.72 eV along a, 4.79 along c and 4.51 along b, with a root mean square of 5.03. On their own k-mesh, these sums have 0.62 states per eV and atom at the Fermi level.", "The resistivity times λ is 10.4 × 10⁻¹⁶ Ω m² along a, 15.3 along c and 17.5 along b, with a harmonic mean of 13.7."]}, "run_times": {"this_property": ["r²SCAN single point with band energies (8 atoms, 288 k-points, bands at 78 k-points): 17 s on 4 vCPUs (AMD EPYC).", "r²SCAN single point with band energies, 6 runs (8 atoms, 288 k-points): from 13 s (bands at 537 k-points) to 24 s (bands at 1,151 k-points) on 16 vCPUs (AMD EPYC), summing to 1.7 min.", "BoltzTraP2, band interpolation and Boltzmann transport, 4 runs (8 atoms, 6 bands): from 10 s (78 irreducible k-points) to 17 s (1,151 irreducible k-points) on 4 vCPUs (AMD EPYC), summing to 55 s.", "Together these used 31 vCPU-minutes."]}}